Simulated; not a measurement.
{"formula": "Li(H2SeO3)(HSeO3)", "space_group": "Pc", "property": "relaxed structure and ground state", "method": {"name": "r²SCAN", "program": "dft", "in_general": "The crystal is relaxed with density functional theory in a plane-wave PAW code, using r²SCAN, a meta-GGA functional, with spin. DFT starts from a learned potential's guess (PET-MAD or PET-OMat) where that lies near the starting structure, and from the starting structure too where the guess goes far. A few collinear magnetic orders are tried wherever a moment survives, and the relaxation keeps the starting symmetry unless such an order lowers it. All this is at 0 K, for perfectly ordered crystals, without zero-point energy, spin–orbit coupling, a Hubbard U or long-range dispersion forces."}, "structure": {"cell": {"a": 5.46, "b": 7.935, "c": 7.137, "beta": 122.91}, "sites": [["Li", "2a", 0, 0.2395, 0], ["H", "2a", 0.0072, 0.392, 0.6063], ["H", "2a", 0.4996, 0.2269, 0.5605], ["H", "2a", 0.9039, 0.1485, 0.3317], ["Se", "2a", 0.33, 0.1008, 0.7752], ["Se", "2a", 0.6149, 0.3935, 0.2282], ["O", "2a", 0.0764, 0.0247, 0.5226], ["O", "2a", 0.171, 0.2724, 0.8038], ["O", "2a", 0.4164, 0.2904, 0.3009], ["O", "2a", 0.5792, 0.2045, 0.7204], ["O", "2a", 0.8094, 0.2291, 0.1973], ["O", "2a", 0.9015, 0.4801, 0.4811]], "relaxed_in": "r²SCAN", "starting_structure": "a measured one, of the deuterated compound, from the Crystallography Open Database", "before_relaxation": {"space_group": "Pc", "cell": {"a": 5.447, "b": 7.903, "c": 7.148, "beta": 122.41}, "sites": [["Li", "2a", 0, 0.2433, 0], ["H", "2a", 0.0133, 0.3876, 0.6077], ["H", "2a", 0.4988, 0.2275, 0.5542], ["H", "2a", 0.9005, 0.1484, 0.3247], ["Se", "2a", 0.3295, 0.1008, 0.7674], ["Se", "2a", 0.6189, 0.3946, 0.2291], ["O", "2a", 0.0779, 0.0248, 0.519], ["O", "2a", 0.1717, 0.2737, 0.7975], ["O", "2a", 0.4168, 0.2912, 0.299], ["O", "2a", 0.5755, 0.2012, 0.7121], ["O", "2a", 0.8042, 0.2299, 0.1921], ["O", "2a", 0.9005, 0.4781, 0.4757]]}}, "values": {"volume_Å3_per_atom": 10.82, "density_g_per_cm3": 3.38, "formation_energy_eV_per_atom": -1.099, "cohesive_energy_eV_per_atom": 3.66, "band_gap_eV": 4.8, "least_direct_gap_eV": 4.89, "magnetic_order": "none"}, "measured": ["Measured at an unlisted temperature: a = 5.447 Å, b = 7.903 Å, c = 7.148 Å and β = 122.41° (Liminga and Tellgren, Acta Crystallographica B 38, 1551, 1982; COD 2107041). That crystal had deuterium in place of hydrogen. The relaxed volume is 0.1% smaller. In the measured cell, the relaxed fractional coordinates put every atom within 0.05 Å of its measured place."], "notes_on_the_results": {"notes": ["Relaxed Li(H₂SeO₃)(HSeO₃): space group Pc, 24 atoms in the primitive cell, 10.82 Å³ per atom, 3.38 g/cm³", "Neighbours: Li has 6 O at 2.08 to 2.28 Å [LiO₆ octahedron, angles 84 to 93°]. H1, H2 and H3 have 1 O at 0.99 to 1.03 Å, and face 1 O at 1.52 to 1.73 Å (O–H···O 169 to 176°). Se1 and Se2 have 3 O at 1.65 to 1.81 Å [SeO₃ trigonal pyramid]. O1 and O2 have 1 H at 1.52 Å on another atom, 1 Se at 1.68 to 1.69 Å and 1 Li at 2.08 to 2.13 Å. O3 has 1 Se at 1.65 Å and 1 Li at 2.15 Å. O4, O5 and O6 have 1 H at 0.99 to 1.03 Å, 1 Se at 1.76 to 1.81 Å and 1 Li at 2.09 to 2.28 Å.", "Formation energy: −1.099 eV per atom, from bcc Li (space group Im-3m), H₂ molecules, trigonal Se (space group P3_121) and O₂ molecules.", "Magnetism: no moments survive from a start with parallel spins.", "Band gap (r²SCAN): 4.80 eV, indirect, from the zone-boundary point k = (0.5, 0, 0) to the zone-boundary point k = (0.5, 0.5, 0). The least direct gap is 4.89 eV, at a point near k = (0.5, 0.33, 0). Here k is in the reciprocal axes of the conventional cell."]}, "run_times": {"this_calculation": ["The learned potential PET-MAD, first guess at the structure, which DFT may not use (24 atoms): 11 s on 4 vCPUs (Intel Xeon).", "r²SCAN single point (24 atoms, 40 k-points, spin-polarised): 19 s on 4 vCPUs (AMD EPYC).", "r²SCAN single point (24 atoms, 144 k-points): 19 s on 16 vCPUs (Intel Xeon).", "r²SCAN relaxation (24 atoms, 40 k-points, 6 steps): 8 s on 16 vCPUs (AMD EPYC).", "r²SCAN single point with band energies, 3 runs (24 atoms, 40 k-points): from 7 s (bands at 37 k-points) to 22 s (bands at 109 k-points) on 16 vCPUs, summing to 38 s.", "Together these used 19 vCPU-minutes."]}}